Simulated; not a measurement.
{"formula": "Sc3Sn", "space_group": "I4/mmm", "property": "Mössbauer parameters", "of": {"nucleus": "119Sn"}, "method": {"name": "r²SCAN", "program": "dft", "known_error": "In our tests its isomer shifts missed 27 measured ones by 0.12 mm/s on average, and its splittings were typically a quarter off, and too large for tin(II)."}, "notes": ["The parameters are for atoms at rest. Velocities are for the γ ray of 23.87 keV. The splitting has the sign of eQVzz, for the excited level's tabulated quadrupole moment Q of −132 mb (Stone, IAEA, INDC(NDS)-0833, 2021).", "The hyperfine field rests on the calculated magnetic order, leaves out its orbital and dipolar parts, and isn't given as a value. At Sb in Pd₂MnSb it was 15% too large (Phys. Rev. C 13, OSTI 7362589).", "The isomer shift is against CaSnO₃ or SnO₂, from the density at the nucleus by a straight line that is fitted to the measured shifts of 27 sites. How well it ranks similar crystals hasn't been tested.", "Spin–orbit coupling is left out, which can move the gradients at and beside Sn. In our tests it moved some heavy elements' by next to nothing, and Bi's in Bi₂Se₃ by over half.", "The gradients are those of the magnetic state, whose order, uneven filling of the orbitals or slight distortion can give a site a gradient or an asymmetry that the structure's symmetry forbids."], "caution": "The crystal's structure or ground state is in some doubt; see the notes after the results.", "structure": {"cell": {"a": 4.331, "c": 9.803}, "sites": [["Sc", "2a", 0, 0, 0], ["Sc", "4d", 0, 0.5, 0.25], ["Sn", "2b", 0, 0, 0.5]], "relaxed_in": "r²SCAN", "starting_structure": "a calculated one from the Alexandria database"}, "values": {"sites": {"Sn": {"isomer_shift_mm_per_s": 1.63, "quadrupole_splitting_mm_per_s": -0.61, "Vzz_1e21_V_per_m2": 7.38, "asymmetry": 0, "Vzz_axis": "along c", "contact_hyperfine_field_T": null}}}, "ground_state": {"method": "r²SCAN", "program": "dft", "energy_above_hull_meV_per_atom": 55, "magnetic_order": "ferromagnetic", "kind_of_order_is_decided_in_this_method": false}, "notes_on_the_results": {"notes": ["At Sn the calculation gives a contact hyperfine field of −9.9 T, counted as positive along the crystal's net spin moment.", "By Löwdin's projections, Sn's valence shell holds 1.42 s and 3.50 p electrons, of which the p orbital along the axis of Vzz holds 1.14 electrons, and the two across it 1.18 each on average. These counts move charge from anions to cations, so they compare only between sites with like neighbours, and to about 0.03 electron. In our tests an imbalance of under 0.2 electron followed the gradient poorly. In a few test crystals an s electron was worth about +3.6 mm/s of shift, and a p electron −0.4.", "The remaining notes are on the crystal's structure and ground state.", "The crystal lies 55 meV per atom above another structure of this formula, one from the Materials Project in space group P6_3/mmc.", "The magnetic order is undecided, since the lowest states are too close to rank with confidence. DFT often gives a metal weak moments that the real one lacks, so this one's may not be real."]}, "run_times": {"this_property": ["r²SCAN single point with electric field gradients, 2 runs (4 atoms, spin-polarised): 12 s (4,500 k-points) and 51 s (11,664 k-points) on 16 vCPUs.", "r²SCAN single point (4 atoms, 2,304 k-points, spin-polarised): 61 s on 4 vCPUs (Intel Xeon).", "Together these used 21 vCPU-minutes."]}}